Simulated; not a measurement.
{"formula": "SrLaAuTeSe2", "space_group": "Cmcm", "property": "electric field gradients and quadrupole couplings", "method": {"name": "r²SCAN+rVV10", "program": "dft", "known_error": "These runs use's own PAW data, which differ from the ground state's."}, "notes": ["The gradients are for atoms at rest. Vzz is the tensor's principal value of largest size. A coupling is the size of eQVzz/h, for the isotope's tabulated quadrupole moment Q (Stone, IAEA, INDC(NDS)-0833, 2021).", "Spin–orbit coupling is left out, which can move the gradients at and beside Au and Te. In our tests it moved some heavy elements' by next to nothing, and Bi's in Bi₂Se₃ by over half.", "The remaining notes are on the crystal's structure and ground state.", "The gap in r²SCAN+rVV10 is typically 20 to 30% too narrow, by our tests."], "structure": {"cell": {"a": 4.269, "b": 14.288, "c": 11.54}, "sites": [["Sr", "4c", 0, 0.2205, 0.25], ["La", "4a", 0, 0, 0], ["Au", "4c", 0, 0.5254, 0.25], ["Te", "4c", 0, 0.8995, 0.25], ["Se", "8f", 0, 0.361, 0.5709]], "relaxed_in": "r²SCAN+rVV10", "starting_structure": "a calculated one from the Open Quantum Materials Database"}, "values": {"sites": {"Sr": {"Vzz_1e21_V_per_m2": -2.9, "asymmetry": 0.11, "isotope": "87Sr", "quadrupole_coupling_size_MHz": 21.4, "highest_NQR_line_MHz": 3.56}, "La": {"Vzz_1e21_V_per_m2": 3.82, "asymmetry": 0.31, "isotope": "139La", "quadrupole_coupling_size_MHz": 19.0, "highest_NQR_line_MHz": 4.04}, "Au": {"Vzz_1e21_V_per_m2": 7.44, "asymmetry": 0.55, "Vzz_axis": "along a", "isotope": "197Au", "quadrupole_coupling_size_MHz": 98.5, "highest_NQR_line_MHz": 51.6}, "Te": {"Vzz_1e21_V_per_m2": -23.4, "asymmetry": 0.17}, "Se": {"Vzz_1e21_V_per_m2": 20.5, "asymmetry": 0.07}}}, "ground_state": {"method": "r²SCAN+rVV10", "program": "dft", "energy_above_hull_meV_per_atom": 104, "magnetic_order": "none"}, "notes_on_the_results": {"notes": ["By Löwdin's projections in the DFT code, Au's d orbitals hold 9.72 electrons, and dxy + dx²−y² − (dxz + dyz)/2 − dz² is −0.01, with z along the axis of Vzz. These counts move charge from anions to cations, so they compare only between sites with like neighbours, and to about 0.03 electron. A positive imbalance makes Vzz more positive, but uneven p orbitals, which aren't counted, often outweigh it.", "The gradient at Au is less sure than the known error says. Those of linear gold(I) were 11 to 38% too small, and those of square-planar gold(III) up to 1.9 mm/s off, most of all where the measured one is near zero."]}, "run_times": {"this_property": ["r²SCAN+rVV10 single point with electric field gradients (12 atoms, 108 k-points): 50 s on 4 vCPUs (Intel Xeon).", "r²SCAN+rVV10 single point (12 atoms, 108 k-points): 50 s on 4 vCPUs (AMD EPYC).", "Together these used 6.7 vCPU-minutes."]}}